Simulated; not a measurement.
{"formula": "Th2SbN2", "space_group": "I4/mmm", "property": "phonon-limited electrical resistivity", "method": {"name": "An attempt at harmonic phonons and their coupling to the electrons by linear response in PBEsol, with spin–orbit coupling, and then at the Boltzmann equation, whose result our own script scales to the converged plasma energy", "program": "dft"}, "notes": ["The second relaxation has no spin–orbit coupling.", "It's in PBEsol since we don't run r²SCAN's linear response with spin–orbit coupling."], "caution": "Some of these results are doubtful; see the notes after them.", "structure": {"cell": {"a": 4.051, "c": 13.897}, "sites": [["Th", "4e", 0, 0, 0.3333], ["Sb", "2a", 0, 0, 0], ["N", "4d", 0, 0.5, 0.25]], "relaxed_in": "r²SCAN", "starting_structure": "a measured one from the Crystallography Open Database"}, "values": {"resistivity_300K_microohm_cm": null}, "ground_state": {"method": "r²SCAN", "program": "dft", "energy_above_hull_meV_per_atom": 0, "magnetic_order": "none"}, "notes_on_the_results": {"notes": ["No value is given. Its softest phonons depend too much on how they are interpolated, as they do in a crystal that is nearly unstable, or on a mesh that is too coarse. There were 4 runs, in which the phonons' mesh, the k-points and the Fermi surface's mesh stood for supercells of the following widths. At 11, 34 and 91 Å, the softest phonons depended much on their interpolation, and λ was 0.81. At 14, 27 and 109 Å, the softest phonons depended much on their interpolation, and λ was 0.86. At 16, 32 and 96 Å, some phonons came out imaginary between the calculated wavevectors. At 20, 40 and 120 Å, the softest phonons depended much on their interpolation, and λ was 0.90. No larger mesh was tried, by our limits on a calculation's memory and time.", "The run's numbers follow all the same. They may be far off.", "The DFT code relaxed the crystal again in PBEsol, where its volume is 3.9% smaller. Linear response gave its harmonic phonons and their coupling to the electrons, with spin–orbit coupling, on a mesh that stands for a supercell 20 Å wide. The electrons' smearing of 0.4 eV, with which the phonons were calculated, can hide a weak charge-density wave. For the sums over the Fermi surface, the phonons and their coupling were interpolated onto a much denser mesh.", "By the Boltzmann equation, phonons give a perfect crystal 123 μΩ cm at 300 K, as the inverse of its mean conductivity. It is 83.2 in the plane of a and b, and 3747 along c.", "Carriers, in PBEsol: a plasma energy of 3.47 eV, 0.20 states per eV per atom at the Fermi level, and a root mean square speed of 0.71 × 10⁶ m/s. The plasma energy is a root mean square over directions. It is 4.24 in the plane of a and b, and 0.456 along c.", "Scattering: λ = 0.90, and λ_tr = 1.52 with each collision counted by how much it turns the current. Half of λ_tr comes from phonons under 3.2 meV. Phonons this soft may be real, or too soft. In our test, r²SCAN gave Cd such phonons, and two to three times its measured resistivity. The lifetime, by Drude's formula, is 3.29 fs.", "In μΩ cm, the resistivity is 1207 λ_tr over the square of the plasma energy in eV, times 0.99 for how fully 300 K excites the phonons, and times 0.82 for the rest: the current favours the states that scatter least, and the bands change within kT of the Fermi level. With only the temperature and the phonons' excitation changed, as in Ziman's formula, it rises by 0.337% per K at 300 K, and falls to 30.5 μΩ cm at 77 K, where that formula errs high. Half of the resistivity at 77 K comes from phonons under 3.1 meV.", "The mean free path, weighted by the current, is 3.39 nm. A square wire 8 nm wide along a, the best of three directions at right angles, would have 90.3 μΩ cm, if its walls scatter every electron diffusely. Wires in other directions may differ: in our two tests on cubic metals, they gave up to 7% more in NiAl, and about twice as much in ReO₃.", "By Drude's formula, the resistivity is scaled from the plasma energy on the Fermi surface's mesh to the converged one. The mean free path isn't scaled, and its change with the mesh isn't given. With an eighth of the points on the mesh for the Fermi surface, the resistivity comes out 1% higher, and changes by up to 5% along single directions, and the wire's differs by 3%. The full mesh's density of states is within 3% of the converged one. These numbers are from the run at 20, 40 and 120 Å. At q = (0.5, 0, 0.5) in the reciprocal axes of the cell that is given, where a distortion would double the primitive cell, the phonons are merely interpolated, so an instability there could be missed. Correcting the interpolated phonons on a finer mesh of k-points moves λ by an estimated 43%, so it is rougher than usual."], "on_the_method": {"known_error": "In our tests on 16 heavy metals it gave 0.6 to 1.3 times the measured resistivities, and typically 0.85 times. Those runs had passed the checks that this one failed."}}, "run_times": {"this_property": ["PBEsol single point, 2 runs (5 atoms): 6 s (72 k-points) and 12 s (800 k-points) on 4 vCPUs (Intel Xeon).", "PBEsol relaxation (5 atoms, 400 k-points, 6 steps): 16 s on 4 vCPUs (Intel Xeon).", "PBEsol+SOC DFPT electron–phonon coupling with its ground state, Boltzmann resistivity and Eliashberg equations, 3 runs (5 atoms): from 1.8 h (200 k-points, 25-point q-mesh, 12,800-point fine k- and q-mesh) to 13 h (600 k-points, 75-point q-mesh, 16,200-point fine k- and q-mesh) on 60 vCPUs (Intel Xeon), summing to 17 h.", "PBEsol+SOC DFPT electron–phonon coupling with its ground state, Boltzmann resistivity and Eliashberg equations, completed despite an imaginary phonon (5 atoms, 256 k-points, 32-point q-mesh, 6,912-point fine k- and q-mesh): 2.0 h on 60 vCPUs (Intel Xeon).", "Together these used 1157 vCPU-hours."]}}